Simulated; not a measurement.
{"formula": "CsNaAu", "space_group": "I4/mmm", "property": "band gap", "method": {"name": "HSE06, without phonons or spin–orbit coupling", "program": "dft", "known_error": "In our tests HSE06 closed several narrow gaps, of up to 0.3 eV, and an optical one of 0.75 eV. A zero can also be false where the real crystal has a lower symmetry."}, "values": {"band_gap_eV": 0.0, "band_gap_with_spin_orbit_eV": null}, "structure": {"cell": {"a": 5.272, "c": 16.39}, "sites": [["Cs", "4e", 0, 0, 0.1838], ["Na", "4c", 0, 0.5, 0], ["Au", "4e", 0, 0, 0.4124]], "relaxed_in": "r²SCAN", "starting_structure": "a calculated one from the Alexandria database"}, "ground_state": {"method": "r²SCAN", "program": "dft", "energy_above_hull_meV_per_atom": 15, "band_gap_eV": 0.0, "band_gap_with_spin_orbit_eV": 0.0, "magnetic_order": "none"}, "notes_on_the_results": {"notes": ["HSE06 with spin–orbit coupling wasn't run, since so plain a metal would have no gap with it either."]}, "run_times": {"this_property": ["HSE06 single point with band energies (6 atoms, 75 k-points, bands at 9 k-points): 21 s on 16 vCPUs (Intel Xeon)."]}}